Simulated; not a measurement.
{"formula": "CaS", "space_group": "Fm-3m", "property": "the electronic permittivity and Born charges in a chosen functional, on the same structure", "method": {"name": "the electrons' response, starting from the crystal as relaxed in r²SCAN", "program": "our DFT code", "settings": {"functional": "r2scan"}, "run_in": "r²SCAN", "as_run": ["Our DFT code calculated the response to a field by perturbation theory in r²SCAN, on the structure from r²SCAN."], "by_quantity": ["birefringence: r²SCAN, on the structure from r²SCAN, of the electrons alone, at long wavelengths; in size", "electronic permittivity: r²SCAN, on the structure from r²SCAN", "refractive index: r²SCAN, on the structure from r²SCAN, of the electrons alone, at long wavelengths"], "in_general": "Perturbation theory in the chosen functional, with no U, gives the electrons' response to a uniform field, with local fields and exchange and correlation. The structure and magnetic order stay the ground state's, so a difference between functionals is the electrons' alone. Against about 20 crystals' measurements, the mean permittivity in PBEsol was typically 10% high, in r²SCAN 4% high and in HSE06 2% off, more at narrow gaps. Our DFT code, or in a repeat VASP, gives the permittivity and the Born charges, and our own scripts impose the crystal's symmetry and the charges' sum rule, and take square roots for the indices."}, "notes": ["Our DFT code calculated the response to a field by perturbation theory in r²SCAN, on the structure from r²SCAN."], "structure": {"cell": {"a": 5.696}, "sites": [["Ca", "4a", 0, 0, 0], ["S", "4b", 0.5, 0.5, 0.5]], "relaxed_in": "r²SCAN", "starting_structure": "a measured one from the Crystallography Open Database"}, "values": {"electronic_permittivity_in_r²SCAN": 4.59, "refractive_index_in_r²SCAN": 2.141, "birefringence_in_r²SCAN": 0}, "notes_on_the_results": {"notes": ["Electronic permittivity ε∞, with the ions held: 4.59. Well below the gap and above the vibrations, the mean gives a refractive index of 2.141.", "Born charges in e, as means over directions: Ca +2.33, S −2.33."]}, "run_times": {"this_calculation": ["Our DFT code, r²SCAN single point (2 atoms, 6×6×6 k-mesh): 1 s on 4 vCPUs (Intel Xeon).", "Our DFT code, r²SCAN DFPT permittivity and Born charges with their ground state (2 atoms, 6×6×6 k-mesh, 6×6×6 k-mesh for the field's response in a reduced basis): 14 s on 4 vCPUs (Intel Xeon).", "Together these used 60 vCPU-seconds."]}}